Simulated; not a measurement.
{"formula": "MnAu6In", "space_group": "C2/m", "property": "Bader charges", "method": {"name": "r²SCAN, with Bader's analysis of the density", "program": "our DFT code", "known_error": "In our tests on over 100 crystals, our DFT code's and VASP's mean charges of an element differed by 0.01 e in the median, and by about 0.3 e at most, in perchlorates, where our DFT code's match a calculation with all the electrons."}, "notes": ["A Bader charge is not an oxidation state: in a salt it's usually smaller, and in an alloy it also counts how the atoms share the space.", "Our own script averages the atoms' charges, and gives any maximum of the density on a bond between two like atoms of a non-metal or metalloid to those atoms.", "Electrons between the atoms, as in an electride, count as an atom's unless the density has a maximum there.", "The values leave out spin–orbit coupling.", "The remaining notes are on the crystal's structure and ground state.", "r²SCAN can give a metal moments that are too large, or that the real one lacks, and can choose the wrong order."], "caution": "The crystal's structure or ground state is in some doubt; see the notes after the results.", "values": {"mean_charges_e": {"Mn": 1.09, "Au": -0.33, "In": 0.92}, "mean_basin_volumes_Å3": {"Mn": 11.2, "Au": 19.2, "In": 15.3}}, "structure": {"cell": {"a": 9.264, "b": 4.099, "c": 8.283, "beta": 115.75}, "sites": [["Mn", "2a", 0, 0, 0], ["Au", "4i", 0.2424, 0, 0.3658], ["Au", "4i", 0.2571, 0, 0.8827], ["Au", "4i", 0.4976, 0, 0.2447], ["In", "2c", 0, 0, 0.5]], "relaxed_in": "r²SCAN", "starting_structure": "a calculated one from the Alexandria database"}, "ground_state": {"method": "r²SCAN", "program": "our DFT code", "energy_above_hull_meV_per_atom": 16, "magnetic_order": "ferromagnetic", "kind_of_order_is_decided_in_this_method": false}, "notes_on_the_results": {"notes": ["The remaining notes are on the crystal's structure and ground state.", "The magnetic order is undecided, since the lowest states are too close to rank with confidence."]}, "run_times": {"this_property": ["Our DFT code, r²SCAN single point with Bader charges (8 atoms, 810 k-points, spin-polarised): 59 s on 16 vCPUs (AMD EPYC)."]}}